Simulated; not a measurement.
{"formula": "Ca2Ni3RuP4", "space_group": "P-4m2", "property": "relaxed structure and formation energy", "method": {"name": "r²SCAN", "program": "dft", "known_error": "On magnetic metals in our tests, it missed measured formation enthalpies by 0.08 eV per atom and volumes by 2% on average. Its competing phases and elements may have used any of our builds. Put on one zero, their energies agreed within 0.13 meV per atom in nine of ten, but about one magnetic run in fifty ended in another state."}, "notes": ["A learned potential took the relaxation's first steps, and DFT finished it. No distortion of lower symmetry was looked for, except any that an order of spins or orbitals brings, so the crystal may be unstable against one.", "The hull is built from a list of measured and predicted phases of these elements, in the same method. Most of those were relaxed by a learned potential and then loosely by DFT, which in a few left the potential's cell as it was.", "In our tests the cohesive energies of 22 transition metals missed by 0.4 eV per atom on average, and a compound carries its elements' errors in proportion.", "The states at the Fermi level are averaged over about 0.1 eV.", "A label such as Ni1 counts that element's sites, in the structure's order.", "Our list of phases has no other structure of this formula, so none was compared."], "caution": "Some of these results are doubtful; see the notes after them.", "structure": {"cell": {"a": 3.959, "c": 9.334}, "sites": [["Ca", "2g", 0, 0.5, 0.2621], ["Ni", "1a", 0, 0, 0], ["Ni", "2g", 0, 0.5, 0.6164], ["Ru", "1b", 0.5, 0.5, 0], ["P", "1c", 0.5, 0.5, 0.5], ["P", "1d", 0, 0, 0.5], ["P", "2g", 0, 0.5, 0.8627]], "relaxed_in": "r²SCAN", "before_relaxation": {"source": "a calculated one from the Alexandria database", "space_group": "P-4m2", "cell": {"a": 3.983, "c": 9.412}, "sites": [["Ca", "2g", 0, 0.5, 0.2613], ["Ni", "1a", 0, 0, 0], ["Ni", "2g", 0, 0.5, 0.6185], ["Ru", "1b", 0.5, 0.5, 0], ["P", "1c", 0.5, 0.5, 0.5], ["P", "1d", 0, 0, 0.5], ["P", "2g", 0, 0.5, 0.862]]}}, "values": {"formation_energy_eV_per_atom": -0.879, "energy_above_hull_meV_per_atom": 73, "cohesive_energy_eV_per_atom": 4.68, "band_gap_eV": 0.0, "states_at_fermi_level_per_eV_per_atom": 0.59, "unenhanced_sommerfeld_coefficient_mJ_per_K2_per_mol_of_atoms": 1.38, "density_g_per_cm3": 5.46, "volume_Å3_per_atom": 14.63, "magnetic_order": "antiferromagnetic", "kind_of_order_is_decided_in_this_method": false, "net_moment_μB_per_formula_unit": 0.0, "dimensions_of_bonding": 3, "is_polar": false, "nearest_neighbours_Å": {"Ni–P": 2.26, "Ru–P": 2.36, "Ca–P": 2.97}, "neighbours": {"Ca": "8 P (4 at 2.97 and 4 at 3.03 Å) and 4 Ni at 3.02 Å [1 more P at 3.73 Å]", "Ni1": "4 P at 2.36 Å and 4 Ru at 2.80 Å [NiP₄ tetrahedron, angles 107 to 114°]", "Ni2": "5 P (4 at 2.26 and 1 at 2.30 Å) [distorted NiP₅ square pyramid]", "Ru": "4 P at 2.36 Å and 4 Ni at 2.80 Å [RuP₄ tetrahedron, angles 107 to 114°]", "P1 and P2": "4 Ni at 2.26 Å and 4 Ca at 2.97 Å", "P3": "3 Ni (1 at 2.30 and 2 at 2.36 Å), 2 Ru at 2.36 Å and 4 Ca at 3.03 Å"}, "shortest_distances_of_other_pairs_Å": {"Ca–Ru": 3.15, "Ni–Ni": 3.54, "Ca–Ca": 3.96, "Ru–Ru": 3.96}, "lowest_mixture_of_other_formulas": [{"formula": "CaNi2P2", "space_group": "I4/mmm", "share_of_atoms": 0.75, "formation_energy_eV_per_atom": -0.927, "structure_is_from": "the Materials Project"}, {"formula": "CaRu2P2", "space_group": "I4/mmm", "share_of_atoms": 0.25, "formation_energy_eV_per_atom": -1.028, "structure_is_from": "the Materials Project"}], "energy_above_that_mixture_meV_per_atom": 73}, "notes_on_the_results": {"notes": ["Through its 8 P, Ca shares faces with 4 Ca and 5 Ni, edges with 4 Ca, 2 Ni and 2 Ru, and corners with 4 Ca, 8 Ni and 4 Ru. Through its 4 P, Ni1 shares edges with 4 Ca and 4 Ru, and corners with 8 Ca and 8 Ni (Ni–P–Ni 114 to 123°). Through its 5 P, Ni2 shares faces with 5 Ca, edges with 4 Ni, and corners with 4 Ca, 6 Ni (Ni–P–Ni 122 to 123°) and 2 Ru. Through its 4 P, Ru shares edges with 4 Ca and 4 Ni, and corners with 8 Ca, 4 Ni and 4 Ru (Ru–P–Ru 114°).", "The formation energy is relative to fcc Ca, ferromagnetic fcc Ni, hcp Ru and black P (measured enthalpies usually start from red P or else from white P, which lies higher).", "The magnetic order is undecided, since the lowest states are too close to rank with confidence. DFT often gives a metal weak moments that the real one lacks, so this one's may not be real."]}, "run_times": {"relaxation_and_ground_state": ["The learned potential PET-OMat, first guess at the structure, which DFT may not use (10 atoms): 10 s on 4 vCPUs (AMD EPYC).", "r²SCAN single point, 10 runs (10 atoms): from 12 s (256 k-points, light settings) to 50 s (588 k-points, spin-polarised) on 4 vCPUs (AMD EPYC), summing to 4.3 min.", "r²SCAN single point, 9 runs (spin-polarised): from 16 s to 47 s (both of those: 20 atoms, 128 k-points, light settings) on 16 vCPUs (AMD EPYC), summing to 4.2 min.", "r²SCAN relaxation, 2 runs (10 atoms, 256 k-points, 5 steps): 24 to 26 s each on 4 vCPUs (AMD EPYC).", "r²SCAN relaxation, 2 runs (10 atoms): 14 s (648 k-points, 4 steps) and 22 s (256 k-points, spin-polarised, 5 steps) on 16 vCPUs (AMD EPYC).", "r²SCAN single point with band energies (20 atoms, 324 k-points, bands at 111 k-points, spin-polarised): 64 s on 16 vCPUs (AMD EPYC).", "Together these used 1.9 vCPU-hours."]}}